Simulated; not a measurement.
{"material": "amorphous SiO₂/largely crystalline HfO₂ with an oxide layer of 75% Ba and 25% Ag", "family": "dipole layers between amorphous silica and largely crystalline hafnia", "design": {"dopant": "Ba", "codopant": "Ag", "share": 25}, "added_cations_1e14_per_cm2": {"Ag": 1.81, "Ba": 5.44}, "method": "Learned potentials made this structure. NEP89 quenched the two films, and PET-MAD relaxed them, and then, with every mass set to 25 u, melted the middle of the stack at 5000 K, held it at 3200 K for 4.5 ps, cooled it to 1400 K in 9 ps and then to 100 K, and relaxed it. r²SCAN at 500 eV (PAW, Γ point, dipole correction) then relaxed it for up to 12 steps, towards 0.12 eV/Å. Atoms tagged 0 stayed where the potentials put them, and those tagged 2 moved as one body. The undoped stacks' and crystalline oxides' values were calculated beforehand in the DFT code, with the same PAW files. A threshold shift is the vacuum step of a blank, which is the same stack with a layer of HfO₂, less this stack's.", "check_against_measurements": "This method missed its check: for six elements, differences between mean shifts were 0.32 V off, where 0.25 was allowed and predicting no change gives 0.44. That supports a large change's direction, and not its size. The other quantities are unchecked. No measured shift was compared for Ag. No measured shift was compared for Ba.", "limits": "There is no silicon channel, gate metal or fixed charge, and the layer was put at the interface by hand. The potentials have no explicit long-range electrostatics. PET-MAD's energies favour large dipoles more than r²SCAN's do, so it probably exaggerates differences between layers. The slab's free faces can set its gap. The melt's height is fixed by an assumed volume for each oxide, which the added thickness mostly repeats.", "note": "This is one small glass. Its step scatters from glass to glass by 0.6 to 1.2 V, depending on the layer, so only the mean of many is a prediction. A state's shares are as the DFT code divides it among the atoms, and another division would give other shares.", "zero_of_the_shifts": "The blank only adds HfO₂ to HfO₂, which should shift nothing, yet its vacuum step lies 0.26 ± 0.05 V from that of the stack with no layer, for an unknown cause. So the zero of these shifts is unsure by about that much, and those from the blank were mostly more negative than the measured ones.", "threshold_shift_of_all_cells_V": {"mean": -1.365, "standard_error": 0.095, "cells": 126, "mean_from_the_stack_with_no_layer": -1.102}, "r2SCAN": {"vacuum_step_hafnia_less_silica_eV": 0.571, "slab_gap_eV": 3.203, "highest_filled_state_shares": {"O": 0.95, "Si": 0.0, "Hf": 0.05, "Ba": 0.0, "Ag": 0.0}, "lowest_empty_state_shares": {"O": 0.55, "Si": 0.06, "Hf": 0.07, "Ba": 0.17, "Ag": 0.15}, "threshold_shift_V": -2.401, "largest_force_left_eV_per_angstrom": 0.117, "dopants": {"Ag": {"effective_coordination_number": 3.61, "oxygen_bond_angstrom": 2.352, "share_of_its_oxygens_on_Si": 0.75, "share_of_its_oxygens_on_Hf": 0.38}, "Ba": {"effective_coordination_number": 6.21, "oxygen_bond_angstrom": 2.764, "share_of_its_oxygens_on_Si": 0.45, "share_of_its_oxygens_on_Hf": 0.68}}, "Si_O_Si_bridges": 41, "oxygens_on_one_Si": 14, "O_O_bonds": 0}, "structure_from_the_learned_potentials": {"cell_angstrom": [10.5, 10.5, 29.0], "elements": "O O Si O O Si O O O O Si Si O Si O O Si Si Si O Si O O O Si Si O O O O Si Si O O O O Si O O O O O Si O Si Si O Si O O O O Si O O O O O O O O Si O Si Si Si O O Si O O O O O Hf O O O O O O Hf Hf Hf Hf O Hf Hf O O O O O O O Hf O Hf O O O O O O Hf O Hf Hf O O Hf O Hf O O O O O Hf Hf Hf O O Hf O O O Hf O O O Hf Hf O O Hf O O O O Hf Hf O O O Ba O Ba Ba Ba O Ba O O Ag O Ag O Ba", "tags": "100111001101111001110010100101000110100000010100001100010110011111110101211221212111122111112222212112211222112221221111111122221112212212112222111111111111111", "positions_angstrom": [[9.804, 5.566, 10.469], [4.109, 6.675, 7.156], [1.584, 4.051, 7.679], [9.376, 9.39, 12.01], [7.199, 4.695, 10.664], [0.94, 5.668, 10.336], [2.352, 7.379, 5.403], [8.678, 5.124, 7.296], [3.182, 1.772, 9.714], [8.827, 3.227, 9.318], [1.629, 8.667, 6.123], [8.635, 4.908, 11.442], [8.944, 2.354, 18.034], [1.527, 8.66, 9.313], [4.401, 8.735, 13.368], [1.655, 8.47, 7.749], [7.398, 9.168, 8.212], [9.012, 1.26, 16.834], [5.876, 0.872, 11.186], [2.388, 3.029, 11.782], [3.836, 0.393, 5.981], [2.869, 3.189, 7.211], [3.256, 4.743, 13.655], [0.127, 3.354, 7.515], [1.989, 4.226, 12.864], [7.943, 5.652, 5.932], [7.91, 9.407, 5.112], [0.16, 9.423, 9.65], [6.96, 10.434, 7.292], [1.494, 7.188, 10.015], [5.672, 6.67, 7.576], [6.789, 10.482, 5.671], [5.194, 10.15, 5.431], [2.803, 9.638, 9.662], [0.027, 4.482, 18.212], [5.534, 3.272, 6.337], [9.388, 9.9, 10.521], [0.074, 8.82, 5.635], [6.182, 8.06, 8.271], [6.534, 6.389, 6.244], [7.602, 4.289, 5.06], [2.514, 9.981, 5.729], [3.943, 3.288, 5.982], [5.203, 0.121, 9.906], [9.007, 8.393, 5.838], [4.885, 8.169, 14.809], [3.984, 0.674, 7.586], [2.973, 6.073, 6.15], [8.116, 2.613, 6.963], [3.692, 1.853, 5.227], [9.574, 1.041, 10.589], [1.561, 4.573, 9.282], [9.042, 3.619, 7.81], [3.614, 4.779, 5.327], [7.008, 1.477, 5.027], [5.36, 6.449, 11.072], [8.846, 6.849, 5.285], [1.484, 5.434, 11.853], [9.004, 3.306, 11.811], [8.65, 8.45, 7.436], [5.913, 5.393, 8.544], [3.767, 0.362, 9.159], [7.057, 1.819, 10.658], [8.585, 2.307, 10.59], [3.682, 2.752, 10.887], [5.731, 5.205, 10.162], [6.218, 0.014, 12.467], [4.617, 3.99, 10.426], [7.038, 2.917, 5.797], [7.974, 9.54, 9.701], [1.665, 5.462, 6.901], [4.678, 1.834, 11.858], [0.604, 6.026, 23.967], [5.53, 9.626, 15.365], [5.052, 4.256, 19.588], [8.244, 7.768, 21.958], [5.524, 0.772, 22.153], [6.771, 3.876, 18.671], [8.288, 2.516, 23.913], [4.701, 1.844, 17.706], [0.599, 2.526, 23.972], [4.684, 0.406, 13.97], [8.912, 7.715, 19.544], [6.895, 9.774, 17.203], [10.426, 6.118, 17.082], [0.597, 9.529, 23.973], [6.996, 4.267, 23.54], [5.078, 7.886, 19.248], [9.544, 9.541, 20.284], [2.816, 0.627, 14.459], [4.988, 9.624, 17.937], [5.638, 6.596, 17.608], [8.244, 4.265, 21.955], [8.288, 9.513, 23.919], [5.523, 4.272, 22.15], [1.746, 7.778, 23.544], [0.274, 0.774, 22.156], [4.958, 0.752, 19.4], [2.994, 7.783, 21.957], [4.518, 2.501, 20.335], [5.964, 6.944, 14.703], [8.244, 0.764, 21.96], [5.523, 7.775, 22.152], [8.409, 6.079, 18.095], [3.752, 5.979, 16.931], [0.272, 7.777, 22.157], [4.408, 2.523, 22.439], [6.995, 7.768, 23.543], [6.871, 0.703, 19.243], [3.266, 7.423, 18.446], [1.744, 0.777, 23.547], [8.293, 6.012, 23.913], [9.659, 2.522, 22.442], [4.617, 4.335, 16.129], [5.847, 2.52, 23.967], [3.04, 9.528, 23.918], [7.111, 8.436, 19.013], [9.228, 6.301, 15.569], [7.31, 6.337, 16.333], [8.762, 0.82, 19.732], [8.82, 4.191, 19.194], [8.995, 10.39, 17.796], [0.898, 3.497, 13.799], [6.012, 2.885, 16.497], [2.995, 4.275, 21.954], [3.045, 6.027, 23.908], [3.042, 2.53, 23.916], [9.661, 6.021, 22.441], [0.079, 7.698, 18.308], [5.381, 2.083, 14.766], [1.783, 5.778, 16.461], [9.657, 9.524, 22.445], [6.993, 0.767, 23.544], [4.421, 9.52, 20.323], [5.851, 6.021, 23.964], [4.412, 6.024, 22.436], [9.494, 5.934, 20.337], [0.273, 4.272, 22.156], [4.82, 6.106, 20.328], [7.679, 8.321, 16.29], [1.749, 4.275, 23.542], [4.407, 9.524, 22.443], [5.846, 9.52, 23.971], [2.994, 0.781, 21.961], [3.647, 7.698, 15.719], [2.245, 3.023, 16.063], [10.214, 1.336, 15.796], [2.232, 9.259, 17.138], [7.185, 8.036, 12.406], [0.432, 0.955, 13.308], [7.438, 1.156, 16.293], [1.781, 5.917, 20.039], [3.487, 4.599, 18.487], [7.254, 4.325, 15.755], [3.431, 6.991, 12.206], [9.475, 2.588, 20.361], [9.48, 4.378, 14.467], [8.311, 5.699, 12.764], [5.748, 4.48, 13.475]]}, "structure_after_r2SCAN": {"cell_angstrom": [10.5, 10.5, 29.0], "elements": "O O Si O O Si O O O O Si Si O Si O O Si Si Si O Si O O O Si Si O O O O Si Si O O O O Si O O O O O Si O Si Si O Si O O O O Si O O O O O O O O Si O Si Si Si O O Si O O O O O Hf O O O O O O Hf Hf Hf Hf O Hf Hf O O O O O O O Hf O Hf O O O O O O Hf O Hf Hf O O Hf O Hf O O O O O Hf Hf Hf O O Hf O O O Hf O O O Hf Hf O O Hf O O O O Hf Hf O O O Ba O Ba Ba Ba O Ba O O Ag O Ag O Ba", "tags": "100111001101111001110010100101000110100000010100001100010110011111110101211221212111122111112222212112211222112221221111111122221112212212112222111111111111111", "positions_angstrom": [[9.822, 5.584, 10.437], [4.109, 6.675, 7.156], [1.584, 4.051, 7.679], [9.39, 9.395, 12.007], [7.233, 4.739, 10.668], [0.959, 5.68, 10.337], [2.352, 7.379, 5.403], [8.678, 5.124, 7.296], [3.225, 1.796, 9.729], [8.83, 3.229, 9.312], [1.629, 8.667, 6.123], [8.673, 4.937, 11.443], [9.149, 2.397, 18.125], [1.541, 8.667, 9.316], [4.546, 8.761, 13.479], [1.655, 8.47, 7.749], [7.398, 9.168, 8.212], [9.198, 1.309, 16.928], [5.907, 0.896, 11.195], [2.435, 3.051, 11.794], [3.836, 0.393, 5.981], [2.869, 3.189, 7.211], [3.344, 4.837, 13.577], [0.127, 3.354, 7.515], [2.05, 4.258, 12.866], [7.943, 5.652, 5.932], [7.91, 9.407, 5.112], [0.176, 9.435, 9.65], [6.96, 10.434, 7.292], [1.516, 7.195, 10.009], [5.672, 6.67, 7.576], [6.789, 10.482, 5.671], [5.194, 10.15, 5.431], [2.816, 9.652, 9.65], [0.252, 4.494, 18.282], [5.534, 3.272, 6.337], [9.405, 9.913, 10.524], [0.074, 8.82, 5.635], [6.182, 8.06, 8.271], [6.534, 6.389, 6.244], [7.602, 4.289, 5.06], [2.514, 9.981, 5.729], [3.943, 3.288, 5.982], [5.223, 0.138, 9.92], [9.007, 8.393, 5.838], [5.06, 8.217, 14.922], [3.984, 0.674, 7.586], [2.973, 6.073, 6.15], [8.116, 2.613, 6.963], [3.692, 1.853, 5.227], [9.591, 1.052, 10.586], [1.576, 4.582, 9.274], [9.042, 3.619, 7.81], [3.614, 4.779, 5.327], [7.008, 1.477, 5.027], [5.386, 6.491, 11.063], [8.846, 6.849, 5.285], [1.468, 5.422, 11.854], [9.042, 3.334, 11.8], [8.65, 8.45, 7.436], [5.913, 5.393, 8.544], [3.787, 0.379, 9.172], [7.082, 1.844, 10.654], [8.613, 2.324, 10.598], [3.73, 2.777, 10.905], [5.756, 5.234, 10.176], [6.292, 0.048, 12.47], [4.652, 4.014, 10.432], [7.038, 2.917, 5.797], [7.992, 9.552, 9.687], [1.665, 5.462, 6.901], [4.725, 1.862, 11.87], [0.868, 6.06, 24.05], [5.708, 9.679, 15.45], [5.291, 4.289, 19.689], [8.508, 7.802, 22.041], [5.788, 0.806, 22.236], [6.982, 3.907, 18.737], [8.553, 2.55, 23.996], [4.904, 1.877, 17.782], [0.863, 2.56, 24.055], [4.842, 0.445, 14.052], [9.145, 7.742, 19.639], [7.096, 9.815, 17.297], [10.641, 6.14, 17.168], [0.861, 9.563, 24.057], [7.26, 4.301, 23.623], [5.31, 7.912, 19.347], [9.78, 9.573, 20.36], [2.98, 0.715, 14.497], [5.196, 9.651, 18.03], [5.848, 6.617, 17.687], [8.508, 4.299, 22.038], [8.552, 9.547, 24.002], [5.787, 4.306, 22.233], [2.01, 7.812, 23.628], [0.538, 0.808, 22.239], [5.174, 0.782, 19.494], [3.258, 7.817, 22.041], [4.779, 2.531, 20.422], [6.14, 6.993, 14.788], [8.508, 0.798, 22.043], [5.787, 7.809, 22.235], [8.626, 6.105, 18.184], [3.956, 6.004, 17.039], [0.536, 7.811, 22.241], [4.672, 2.557, 22.522], [7.259, 7.802, 23.626], [7.086, 0.72, 19.341], [3.486, 7.436, 18.561], [2.008, 0.811, 23.631], [8.557, 6.046, 23.996], [9.924, 2.556, 22.525], [4.76, 4.352, 16.157], [6.111, 2.554, 24.05], [3.304, 9.562, 24.001], [7.337, 8.451, 19.106], [9.441, 6.33, 15.652], [7.516, 6.39, 16.421], [8.98, 0.85, 19.828], [9.054, 4.22, 19.283], [9.197, 10.435, 17.875], [1.011, 3.528, 13.856], [6.186, 2.925, 16.574], [3.259, 4.309, 22.037], [3.309, 6.061, 23.991], [3.306, 2.564, 23.999], [9.926, 6.055, 22.524], [0.311, 7.715, 18.396], [5.591, 2.106, 14.819], [1.992, 5.792, 16.543], [9.922, 9.558, 22.528], [7.257, 0.801, 23.628], [4.668, 9.546, 20.414], [6.115, 6.055, 24.047], [4.676, 6.058, 22.519], [9.754, 5.958, 20.414], [0.538, 4.306, 22.239], [5.08, 6.141, 20.417], [7.869, 8.363, 16.374], [2.013, 4.309, 23.626], [4.671, 9.558, 22.526], [6.11, 9.554, 24.054], [3.258, 0.815, 22.044], [3.835, 7.743, 15.845], [2.368, 3.064, 16.168], [10.392, 1.393, 15.879], [2.436, 9.294, 17.317], [7.212, 8.046, 12.423], [0.542, 0.972, 13.405], [7.62, 1.209, 16.397], [2.016, 5.928, 20.144], [3.722, 4.616, 18.584], [7.412, 4.377, 15.806], [3.551, 6.962, 12.443], [9.715, 2.616, 20.444], [9.59, 4.405, 14.524], [8.384, 5.725, 12.775], [5.859, 4.519, 13.57]]}, "run_times": ["melt and quench of 2 cells with the learned potential PET-MAD, 64 runs (159 atoms): 2,078 to 5,082 s each on 4 vCPUs (AMD EPYC, Intel Xeon).", "r²SCAN relaxation, 126 runs (159 atoms): 127 to 819 s each on 16 vCPUs (AMD EPYC, Intel Xeon).", "HSE06 single point, 4 runs (159 atoms): 568 to 1,014 s each on 16 vCPUs (AMD EPYC, Intel Xeon)."]}